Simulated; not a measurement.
{"formula": "BaMg2As2", "space_group": "P-3m1", "property": "orbital make-up of the electronic states", "method": {"name": "r²SCAN+rVV10, with Löwdin's projections of the states", "program": "our DFT code", "known_error": "In our tests on 61 crystals, our DFT code and VASP agreed within 0.05 eV on a centre and 1 point on a share nine times in ten, but another choice of orbitals often changes a share by 10 to 60% of itself, and typically moves a centre by 0.1 eV, or by 0.3 for an early metal's d and 0.7 for a metal's p."}, "notes": ["Our DFT code projects the states on free atoms' orbitals, made orthogonal by Löwdin's method, and our own script averages over energy, so counts and shares are approximate.", "A shell's centre is the mean energy of the middle 80% of its filled states, over all its element's atoms, and its marks are the means around their 10% and 90% points. Its count includes its share of the bonds, so a formally empty shell has one too.", "Energies are from the valence-band top, and states are counted down to −17 eV. A shell may have gaps between its marks, so its centre is a mean and needn't be a level. Weight in a distant band can pull a mark far out, and the centre too.", "The shares of the highest filled and the lowest empty state are means over any states that are degenerate with them. Those within 0.3 eV can differ, since a flatter band nearby can outweigh that state.", "The rest of the states lies in shells that aren't named, such as most elements' outer s, or in no orbital, as between the atoms. Most metals' empty p shells aren't projected on, so their neighbours' counts and shares take in part of that weight.", "The empty d shell of Ba is projected on for the shares, and not for the counts.", "The d shell of Ba is wide enough to take in part of the neighbours' states, so its weight in the filled states can be too high.", "These states are calculated without spin–orbit coupling, which would split Ba 5p.", "The remaining notes are on the crystal's structure and ground state.", "The gap in r²SCAN+rVV10 is typically 20 to 30% too narrow, by our tests."], "values": {"filled_shells": {"Ba 5p": {"electrons_per_atom": 6.0, "centre_eV": -12.9, "lower_mark_eV": -13.2, "upper_mark_eV": -12.1}, "As 4s": {"electrons_per_atom": 1.8, "centre_eV": -9.61, "lower_mark_eV": -10.4, "upper_mark_eV": -8.2}, "As 4p": {"electrons_per_atom": 5.0, "centre_eV": -1.55, "lower_mark_eV": -3.1, "upper_mark_eV": -0.6}}, "shares_within_0.3_eV_of_the_valence_band_top_percent": {"As 4p": 92, "Ba 5d": 5, "the rest": 4}, "shares_within_0.3_eV_of_the_conduction_band_bottom_percent": {"Ba 5d": 71, "As 4p": 9, "As 4s": 1, "the rest": 19}, "shares_of_the_highest_filled_state_percent": {"As 4p": 97, "the rest": 3}, "shares_of_the_lowest_empty_state_percent": {"Ba 5d": 70, "As 4p": 9, "As 4s": 2, "the rest": 19}}, "structure": {"cell": {"a": 4.47, "c": 7.723}, "sites": [["Ba", "1a", 0, 0, 0], ["Mg", "2d", "1/3", "2/3", 0.3772], ["As", "2d", "1/3", "2/3", 0.7265]], "relaxed_in": "r²SCAN+rVV10", "starting_structure": "a calculated one from the Materials Project"}, "ground_state": {"method": "r²SCAN+rVV10", "program": "our DFT code", "energy_above_hull_meV_per_atom": 0, "magnetic_order": "none"}, "notes_on_the_results": {"notes": ["The highest energy at which Ba 5p holds most of the states is −12.67 eV, and the next band begins 2.15 eV above that."]}, "run_times": {"this_property": ["Our DFT code, r²SCAN+rVV10 single point with density of states, 2 runs (5 atoms, 196 k-points, 1,372-point k-mesh for the density of states): 8 to 10 s each on 16 vCPUs (AMD EPYC).", "Of these, the runs added for the analysis of the shells used 2.1 vCPU-minutes.", "Of these, the runs added for the analysis of the band edges used 2.7 vCPU-minutes."]}}